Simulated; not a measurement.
{"material": "Si₀.₅₃₁₂₅Ge₀.₄₆₈₇₅/Si on Si₀.₇₁₈₇₅Ge₀.₂₈₁₂₅(110)", "family": "junctions of silicon, germanium and tin", "design": {"substrate": "Si0.71875Ge0.28125", "face": "110", "first": "Si0.53125Ge0.46875", "second": "Si"}, "junction": "Si₀.₅₃₁₂₅Ge₀.₄₆₈₇₅/Si on Si₀.₇₁₈₇₅Ge₀.₂₈₁₂₅(110)", "substrate": "Si0.71875Ge0.28125", "face": "110", "method": "VASP. Each layer is strained to the substrate's lattice and relaxed in r²SCAN+rVV10. Its band edges are HSE06's, plus the shift that spin–orbit coupling gives the valence edge in r²SCAN. A superlattice of the two, relaxed in r²SCAN, lines them up. An alloy's conduction edge is the centre of its lowest unfolded valley. Its valence edge comes from the centre of its cell's three top levels, split again by the standard three-band formula, with its parents' calculated splitting under this strain and the cell's own strength of spin–orbit coupling.", "check_against_measurements": {"summary": "Against 19 measured junctions on (001), the barrier for holes missed by 0.10 eV on average, which passed narrowly. Most were measured by only one laboratory each, 17 have pure silicon as one side, and only three differ in tin, by up to 10%. The four barriers for electrons all join silicon to alloys with at most 35% germanium, so those in germanium-rich or tin alloys are unchecked, as are junctions of germanium with its tin alloys, the (110) face and the gaps.", "properties": {"barrier for holes": {"bar": "met", "least_change_taken_as_resolved": "0.2 eV"}, "barrier for electrons": {"bar": "missed, with only four measured junctions against the six needed, though those were 0.05 eV off on average", "least_change_taken_as_resolved": "0.2 eV"}}}, "limits": "The atoms are at rest and the interfaces abrupt. Each layer is taken as coherent and uniform, whether or not it could be grown so. This method's gaps are mostly too small, by up to about 0.3 eV in cubic III–V compounds, 0.5 in cubic II–VI ones and 0.9 in ZnO, so it can close a narrow gap that is really open. Against the centre of the top levels in cells of 256 atoms, in r²SCAN without spin–orbit coupling, an alloy's valence edge was mostly within 0.04 eV, but up to 0.12 too low in alloys of very unlike anions, whose highest, partly localised level lay up to 0.18 above it. The small cell also mixes the valleys, so the conduction edge can lie 0.3 eV above the cell's lowest level, and is then uncertain by about 0.1.", "definition": "A barrier is the step in energy that a carrier meets in passing from the first layer into the second, as the mean of the superlattice's two interfaces. For electrons it is the second layer's conduction edge less the first's, and for holes the first layer's valence edge less the second's.", "barriers_eV": {"HSE06": {"electrons": -0.227, "holes": 0.32}, "HSE06 with spin–orbit coupling": {"electrons": -0.227, "holes": 0.366}}, "alignment_as_calculated": "of type II, with electrons in the second layer and holes in the first, whose edges lie 0.68 eV apart", "first_layer": {"material": "Si0.53125Ge0.46875", "cell": "one special quasirandom structure of 32 atoms", "unstrained_a_by_Vegards_law_A": 5.534, "mean_strain_in_plane_percent": -0.74, "strain_along_growth_axis_percent": 0.09, "mean_tensile_stress_in_plane_GPa": -1.2, "mean_bond_lengths_A": {"Ge–Ge": 2.428, "Si–Ge": 2.387, "Si–Si": 2.35}, "band_gap_eV": {"HSE06": 0.952, "HSE06 with spin–orbit coupling": 0.903}, "HSE06_valleys_above_conduction_edge_eV": {"Δ": [0.08, 0.08, 0.0], "X": [0.2, 0.21, 0.1], "L": [0.62, 0.64, 0.54, 0.53], "Γ": [1.72]}, "splitting_of_top_two_valence_bands_from_its_parents_under_this_strain_eV": 0.055, "small_cells_own_highest_level_above_the_valence_edge_eV": -0.003, "structure_before_relaxing": {"cell_A": [[7.768, 0.0, 0.0], [0.0, 10.986, 0.0], [0.0, 0.0, 7.861]], "symbols": ["Ge", "Si", "Si", "Ge", "Si", "Ge", "Si", "Si", "Ge", "Si", "Ge", "Si", "Si", "Ge", "Ge", "Ge", "Ge", "Si", "Si", "Si", "Si", "Ge", "Si", "Ge", "Si", "Si", "Ge", "Ge", "Si", "Ge", "Ge", "Si"], "positions_A": [[0.0, 0.0, 0.983], [0.0, 1.373, 2.948], [1.942, 2.746, 2.948], [1.942, 4.12, 0.983], [0.0, 0.0, 4.913], [0.0, 1.373, 6.879], [1.942, 2.746, 6.879], [1.942, 4.12, 4.913], [0.0, 5.493, 0.983], [0.0, 6.866, 2.948], [1.942, 8.24, 2.948], [1.942, 9.613, 0.983], [0.0, 5.493, 4.913], [0.0, 6.866, 6.879], [1.942, 8.24, 6.879], [1.942, 9.613, 4.913], [3.884, 0.0, 0.983], [3.884, 1.373, 2.948], [5.826, 2.746, 2.948], [5.826, 4.12, 0.983], [3.884, 0.0, 4.913], [3.884, 1.373, 6.879], [5.826, 2.746, 6.879], [5.826, 4.12, 4.913], [3.884, 5.493, 0.983], [3.884, 6.866, 2.948], [5.826, 8.24, 2.948], [5.826, 9.613, 0.983], [3.884, 5.493, 4.913], [3.884, 6.866, 6.879], [5.826, 8.24, 6.879], [5.826, 9.613, 4.913]]}, "structure_after_relaxing": {"cell_A": [[7.768, 0.0, 0.0], [0.0, 10.986, 0.0], [0.0, 0.0, 7.833]], "symbols": ["Ge", "Si", "Si", "Ge", "Si", "Ge", "Si", "Si", "Ge", "Si", "Ge", "Si", "Si", "Ge", "Ge", "Ge", "Ge", "Si", "Si", "Si", "Si", "Ge", "Si", "Ge", "Si", "Si", "Ge", "Ge", "Si", "Ge", "Ge", "Si"], "positions_A": [[0.031, 0.024, 1.009], [-0.001, 1.401, 2.963], [1.945, 2.728, 2.977], [1.968, 4.084, 0.994], [-0.029, 0.025, 4.866], [-0.001, 1.402, 6.827], [1.945, 2.78, 6.816], [1.943, 4.118, 4.881], [-0.03, 5.476, 1.01], [0.001, 6.839, 2.967], [1.946, 8.209, 2.919], [1.942, 9.608, 0.995], [0.028, 5.476, 4.867], [0.001, 6.84, 6.824], [1.948, 8.267, 6.872], [1.946, 9.659, 4.878], [3.854, 0.024, 1.009], [3.884, 1.395, 2.967], [5.822, 2.729, 2.922], [5.801, 4.085, 0.995], [3.912, 0.024, 4.865], [3.884, 1.396, 6.823], [5.822, 2.78, 6.871], [5.826, 4.118, 4.882], [3.912, 5.473, 1.009], [3.885, 6.817, 2.942], [5.823, 8.208, 2.98], [5.827, 9.607, 0.994], [3.857, 5.475, 4.867], [3.884, 6.815, 6.851], [5.822, 8.266, 6.811], [5.822, 9.657, 4.878]]}}, "second_layer": {"material": "Si", "cell": "four atoms", "unstrained_a_by_Vegards_law_A": 5.432, "mean_strain_in_plane_percent": 1.12, "strain_along_growth_axis_percent": -0.53, "mean_tensile_stress_in_plane_GPa": 2.5, "mean_bond_lengths_A": {"Si–Si": 2.366}, "band_gap_eV": {"HSE06": 1.045, "HSE06 with spin–orbit coupling": 1.042}, "HSE06_valleys_above_conduction_edge_eV": {"Δ": [-0.0, -0.0, 0.05], "X": [0.15, 0.15, 0.1], "L": [0.93, 0.93, 1.1, 1.1], "Γ": [2.06]}, "r2SCAN_splitting_of_top_two_valence_bands_eV": 0.134, "structure_before_relaxing": {"cell_A": [[3.884, 0.0, 0.0], [0.0, 5.493, 0.0], [0.0, 0.0, 3.815]], "symbols": ["Si", "Si", "Si", "Si"], "positions_A": [[0.0, 0.0, 0.954], [0.0, 1.373, 2.862], [1.942, 2.746, 2.862], [1.942, 4.12, 0.954]]}, "structure_after_relaxing": {"cell_A": [[3.884, 0.0, 0.0], [0.0, 5.493, 0.0], [0.0, 0.0, 3.821]], "symbols": ["Si", "Si", "Si", "Si"], "positions_A": [[-0.0, -0.005, 0.955], [0.0, 1.379, 2.866], [1.942, 2.741, 2.866], [1.942, 4.125, 0.955]]}}, "superlattice_before_relaxing": {"cell_A": [[7.768, 0.0, 0.0], [0.0, 10.986, 0.0], [0.0, 0.0, 30.95]], "symbols": ["Ge", "Si", "Si", "Ge", "Si", "Ge", "Si", "Si", "Ge", "Si", "Ge", "Si", "Si", "Ge", "Ge", "Ge", "Ge", "Si", "Si", "Si", "Si", "Ge", "Si", "Ge", "Si", "Si", "Ge", "Ge", "Si", "Ge", "Ge", "Si", "Ge", "Si", "Si", "Ge", "Si", "Ge", "Si", "Si", "Ge", "Si", "Ge", "Si", "Si", "Ge", "Ge", "Ge", "Ge", "Si", "Si", "Si", "Si", "Ge", "Si", "Ge", "Si", "Si", "Ge", "Ge", "Si", "Ge", "Ge", "Si", "Si", "Si", "Si", "Si", "Si", "Si", "Si", "Si", "Si", "Si", "Si", "Si", "Si", "Si", "Si", "Si", "Si", "Si", "Si", "Si", "Si", "Si", "Si", "Si", "Si", "Si", "Si", "Si", "Si", "Si", "Si", "Si", "Si", "Si", "Si", "Si", "Si", "Si", "Si", "Si", "Si", "Si", "Si", "Si", "Si", "Si", "Si", "Si", "Si", "Si", "Si", "Si", "Si", "Si", "Si", "Si", "Si", "Si", "Si", "Si", "Si", "Si", "Si", "Si"], "positions_A": [[0.031, 0.024, 1.009], [7.767, 1.401, 2.963], [1.945, 2.728, 2.977], [1.968, 4.084, 0.994], [7.74, 0.025, 4.866], [7.767, 1.402, 6.827], [1.945, 2.78, 6.816], [1.943, 4.118, 4.881], [7.738, 5.476, 1.01], [0.001, 6.839, 2.967], [1.946, 8.209, 2.919], [1.942, 9.608, 0.995], [0.028, 5.476, 4.867], [0.001, 6.84, 6.824], [1.948, 8.267, 6.872], [1.946, 9.659, 4.878], [3.854, 0.024, 1.009], [3.884, 1.395, 2.967], [5.822, 2.729, 2.922], [5.801, 4.085, 0.995], [3.912, 0.024, 4.865], [3.884, 1.396, 6.823], [5.822, 2.78, 6.871], [5.826, 4.118, 4.882], [3.912, 5.473, 1.009], [3.885, 6.817, 2.942], [5.823, 8.208, 2.98], [5.827, 9.607, 0.994], [3.857, 5.475, 4.867], [3.884, 6.815, 6.851], [5.822, 8.266, 6.811], [5.822, 9.657, 4.878], [0.031, 0.024, 8.842], [7.767, 1.401, 10.796], [1.945, 2.728, 10.811], [1.968, 4.084, 8.827], [7.74, 0.025, 12.699], [7.767, 1.402, 14.66], [1.945, 2.78, 14.649], [1.943, 4.118, 12.714], [7.738, 5.476, 8.843], [0.001, 6.839, 10.8], [1.946, 8.209, 10.753], [1.942, 9.608, 8.829], [0.028, 5.476, 12.7], [0.001, 6.84, 14.657], [1.948, 8.267, 14.705], [1.946, 9.659, 12.712], [3.854, 0.024, 8.843], [3.884, 1.395, 10.8], [5.822, 2.729, 10.756], [5.801, 4.085, 8.828], [3.912, 0.024, 12.699], [3.884, 1.396, 14.656], [5.822, 2.78, 14.705], [5.826, 4.118, 12.716], [3.912, 5.473, 8.843], [3.885, 6.817, 10.776], [5.823, 8.208, 10.813], [5.827, 9.607, 8.828], [3.857, 5.475, 12.7], [3.884, 6.815, 14.684], [5.822, 8.266, 14.645], [5.822, 9.657, 12.711], [0.0, 10.981, 16.622], [0.0, 1.379, 18.532], [1.942, 2.741, 18.532], [1.942, 4.125, 16.622], [0.0, 10.981, 20.443], [0.0, 1.379, 22.353], [1.942, 2.741, 22.353], [1.942, 4.125, 20.443], [0.0, 10.981, 24.263], [0.0, 1.379, 26.174], [1.942, 2.741, 26.174], [1.942, 4.125, 24.263], [0.0, 10.981, 28.084], [0.0, 1.379, 29.995], [1.942, 2.741, 29.995], [1.942, 4.125, 28.084], [0.0, 5.488, 16.622], [0.0, 6.872, 18.532], [1.942, 8.234, 18.532], [1.942, 9.618, 16.622], [0.0, 5.488, 20.443], [0.0, 6.872, 22.353], [1.942, 8.234, 22.353], [1.942, 9.618, 20.443], [0.0, 5.488, 24.263], [0.0, 6.872, 26.174], [1.942, 8.234, 26.174], [1.942, 9.618, 24.263], [0.0, 5.488, 28.084], [0.0, 6.872, 29.995], [1.942, 8.234, 29.995], [1.942, 9.618, 28.084], [3.884, 10.981, 16.622], [3.884, 1.379, 18.532], [5.826, 2.741, 18.532], [5.826, 4.125, 16.622], [3.884, 10.981, 20.443], [3.884, 1.379, 22.353], [5.826, 2.741, 22.353], [5.826, 4.125, 20.443], [3.884, 10.981, 24.263], [3.884, 1.379, 26.174], [5.826, 2.741, 26.174], [5.826, 4.125, 24.263], [3.884, 10.981, 28.084], [3.884, 1.379, 29.995], [5.826, 2.741, 29.995], [5.826, 4.125, 28.084], [3.884, 5.488, 16.622], [3.884, 6.872, 18.532], [5.826, 8.234, 18.532], [5.826, 9.618, 16.622], [3.884, 5.488, 20.443], [3.884, 6.872, 22.353], [5.826, 8.234, 22.353], [5.826, 9.618, 20.443], [3.884, 5.488, 24.263], [3.884, 6.872, 26.174], [5.826, 8.234, 26.174], [5.826, 9.618, 24.263], [3.884, 5.488, 28.084], [3.884, 6.872, 29.995], [5.826, 8.234, 29.995], [5.826, 9.618, 28.084]]}, "superlattice_after_relaxing": {"cell_A": [[7.768, 0.0, 0.0], [0.0, 10.986, 0.0], [0.0, 0.0, 30.95]], "symbols": ["Ge", "Si", "Si", "Ge", "Si", "Ge", "Si", "Si", "Ge", "Si", "Ge", "Si", "Si", "Ge", "Ge", "Ge", "Ge", "Si", "Si", "Si", "Si", "Ge", "Si", "Ge", "Si", "Si", "Ge", "Ge", "Si", "Ge", "Ge", "Si", "Ge", "Si", "Si", "Ge", "Si", "Ge", "Si", "Si", "Ge", "Si", "Ge", "Si", "Si", "Ge", "Ge", "Ge", "Ge", "Si", "Si", "Si", "Si", "Ge", "Si", "Ge", "Si", "Si", "Ge", "Ge", "Si", "Ge", "Ge", "Si", "Si", "Si", "Si", "Si", "Si", "Si", "Si", "Si", "Si", "Si", "Si", "Si", "Si", "Si", "Si", "Si", "Si", "Si", "Si", "Si", "Si", "Si", "Si", "Si", "Si", "Si", "Si", "Si", "Si", "Si", "Si", "Si", "Si", "Si", "Si", "Si", "Si", "Si", "Si", "Si", "Si", "Si", "Si", "Si", "Si", "Si", "Si", "Si", "Si", "Si", "Si", "Si", "Si", "Si", "Si", "Si", "Si", "Si", "Si", "Si", "Si", "Si", "Si", "Si"], "positions_A": [[0.03, 0.024, 0.982], [7.767, 1.396, 2.947], [1.945, 2.729, 2.974], [1.968, 4.089, 0.995], [7.74, 0.03, 4.858], [7.767, 1.404, 6.824], [1.945, 2.781, 6.818], [1.943, 4.112, 4.881], [7.739, 5.492, 0.985], [0.001, 6.836, 2.96], [1.946, 8.212, 2.901], [1.942, 9.588, 0.951], [0.029, 5.472, 4.86], [0.001, 6.837, 6.819], [1.947, 8.268, 6.862], [1.945, 9.66, 4.865], [3.855, 0.023, 0.98], [3.884, 1.39, 2.95], [5.822, 2.732, 2.91], [5.8, 4.089, 0.983], [3.912, 0.029, 4.858], [3.884, 1.397, 6.82], [5.822, 2.781, 6.867], [5.825, 4.113, 4.876], [3.911, 5.491, 0.991], [3.885, 6.816, 2.938], [5.823, 8.212, 2.971], [5.827, 9.588, 0.961], [3.856, 5.472, 4.862], [3.884, 6.815, 6.844], [5.822, 8.268, 6.807], [5.822, 9.66, 4.871], [0.03, 0.027, 8.843], [7.767, 1.405, 10.797], [1.946, 2.732, 10.814], [1.968, 4.085, 8.829], [7.741, 0.033, 12.702], [7.768, 1.383, 14.686], [1.942, 2.787, 14.677], [1.943, 4.111, 12.726], [7.738, 5.475, 8.842], [0.001, 6.836, 10.803], [1.947, 8.208, 10.751], [1.942, 9.609, 8.824], [0.027, 5.476, 12.707], [-0.0, 6.832, 14.676], [1.942, 8.276, 14.71], [1.944, 9.662, 12.711], [3.854, 0.026, 8.844], [3.884, 1.398, 10.804], [5.821, 2.731, 10.75], [5.8, 4.085, 8.823], [3.912, 0.033, 12.71], [3.885, 1.386, 14.69], [5.827, 2.777, 14.704], [5.826, 4.112, 12.713], [3.912, 5.474, 8.836], [3.884, 6.813, 10.77], [5.822, 8.208, 10.822], [5.827, 9.606, 8.831], [3.857, 5.475, 12.696], [3.885, 6.832, 14.668], [5.827, 8.289, 14.681], [5.824, 9.659, 12.724], [0.001, 10.984, 16.65], [0.0, 1.384, 18.548], [1.942, 2.74, 18.534], [1.942, 4.12, 16.621], [0.0, 10.977, 20.45], [0.0, 1.379, 22.356], [1.942, 2.741, 22.35], [1.942, 4.129, 20.441], [-0.0, 10.98, 24.265], [-0.0, 1.376, 26.176], [1.942, 2.738, 26.171], [1.942, 4.123, 24.262], [-0.001, 10.976, 28.085], [0.0, 1.398, 29.973], [1.946, 2.734, 29.966], [1.942, 4.131, 28.074], [-0.001, 5.469, 16.644], [-0.0, 6.872, 18.537], [1.942, 8.23, 18.548], [1.942, 9.641, 16.667], [-0.0, 5.489, 20.447], [0.0, 6.871, 22.357], [1.942, 8.232, 22.362], [1.942, 9.615, 20.455], [0.0, 5.485, 24.265], [0.0, 6.872, 26.171], [1.942, 8.234, 26.175], [1.942, 9.619, 24.268], [0.001, 5.486, 28.078], [0.0, 6.877, 29.977], [1.946, 8.224, 29.99], [1.944, 9.616, 28.085], [3.884, 10.984, 16.651], [3.884, 1.385, 18.548], [5.826, 2.739, 18.543], [5.827, 4.121, 16.633], [3.884, 10.977, 20.45], [3.884, 1.379, 22.355], [5.826, 2.741, 22.356], [5.826, 4.128, 20.448], [3.884, 10.981, 24.263], [3.884, 1.378, 26.172], [5.827, 2.739, 26.179], [5.826, 4.123, 24.268], [3.885, 10.974, 28.076], [3.883, 1.39, 29.964], [5.821, 2.745, 29.995], [5.826, 4.13, 28.087], [3.885, 5.469, 16.639], [3.884, 6.871, 18.534], [5.826, 8.231, 18.54], [5.826, 9.639, 16.655], [3.884, 5.489, 20.447], [3.884, 6.871, 22.359], [5.826, 8.233, 22.356], [5.826, 9.616, 20.448], [3.884, 5.486, 24.27], [3.884, 6.873, 26.179], [5.827, 8.233, 26.167], [5.826, 9.619, 24.261], [3.883, 5.486, 28.088], [3.885, 6.856, 30.008], [5.823, 8.211, 29.961], [5.825, 9.616, 28.074]]}, "run_times": ["r²SCAN+rVV10 relaxation of a strained layer in VASP, 2 runs (4 to 32 atoms): 197 to 976 s each on 16 vCPUs (AMD EPYC, Intel Xeon).", "r²SCAN and HSE06 levels of a strained layer in VASP, 2 runs (4 to 32 atoms): 38 to 1,962 s each on 16 vCPUs (AMD EPYC).", "r²SCAN levels of a strained layer, without and with spin–orbit coupling, in VASP, 2 runs (4 to 32 atoms): 23 to 760 s each on 16 vCPUs (AMD EPYC).", "r²SCAN relaxation of the superlattice in VASP (128 atoms): 631 s on 60 vCPUs (Intel Xeon)."]}